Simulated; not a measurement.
{"material": "amorphous Si₆₀Y₄₀ oxide", "family": "silicate glasses and oxynitrides", "design": {"base": "Si", "second": "Y", "second_percent": 40, "third": null, "third_percent": 0, "fourth": null, "fourth_percent": 0, "nitrogen": 0}, "nominal_atomic_percent": {"O": 64.29, "Si": 21.43, "Y": 14.29}, "method": "One cell of this glass, which learned potentials quenched from the melt and DFT then relaxed. One cell's values scatter about the glass's. Springs kept the hot anions from pairing. So fast a quench leaves more disorder than a real glass has, and the composition may really crystallise or unmix. VASP then calculated the cells in r²SCAN+rVV10 at one k-point, without spin. A cell counts as relaxed if no force is over 0.15 eV/Å. A learned potential proposes how the ions follow a strain or a field, and directions in which it slides are pinned. That can leave one cell's modulus a fifth too high. The moduli are Voigt's averages, an upper bound. Neighbours are counted within 1.32 times the cation's usual distance to its three nearest anions, and their means are over the cations. The mean bond length averages each kind of bond's median. The formation energy is from the elements' crystals and molecules, whose runs had their own cutoff and k-meshes, with no correction. The electrons' responses are plain r²SCAN's. The spectrum is of independent electrons on a finer mesh, with the empty bands raised by HSE06's shift. Tauc's line is fitted where α is 30,000 to 200,000 per cm, and no gap is given where it ends well below the cells' lowest transitions. The index is at 633 nm, from ε∞ in a finite field, with that spectrum's dispersion.", "check_against_measurements": {"summary": "Against measurements on dense films and bulk glasses of oxides and oxynitrides, this method's mean error, and its root-mean-square error in a change, were: density 1% low and 5% (45 cases); Young's modulus 18% low and 21% (29 cases); index 1% high and 3% (34 cases); dielectric constant κ 3% low and 37% (76 cases); Tauc gap 13% low and 23% (31 cases, and 1 with no value). Over amorphous materials of all sorts, they were 1% high and 2% for 50 bond lengths, and 1% high and 13% for 53 coordination numbers. No formation energy or thermal conductivity was compared.", "properties": {"density": {"bar": "met", "least_change_taken_as_resolved": "12%"}, "Young's modulus": {"bar": "missed, with an error in a change of 21% (23% among films), against a bar of 11% and 64% for predicting no change", "least_change_taken_as_resolved": "26%"}, "refractive index": {"bar": "missed, with an error in a change of 4.1% among films, against a bar of 3.5% and 19% for predicting no change", "least_change_taken_as_resolved": "7%"}, "dielectric constant κ": {"bar": "missed, with an error in a change of 37% (45% among films), against a bar of 15% and 90% for predicting no change", "least_change_taken_as_resolved": "45%"}, "Tauc gap": {"bar": "missed, with an error in a change of 23%, against a bar of 9% and 39% for predicting no change", "least_change_taken_as_resolved": "26%"}, "mean bond length": {"bar": "missed, with an error in a change of 2.7% among films, against a bar of 2% and 22% for predicting no change", "least_change_taken_as_resolved": "4%"}, "mean coordination number": {"bar": "missed, with an error in a change of 13% (15% among films), against a bar of 10% and 69% for predicting no change", "least_change_taken_as_resolved": "17%"}}}, "atoms_in_the_cell": {"O": 63, "Si": 21, "Y": 14}, "density_g_per_cm3": 3.527, "youngs_modulus_gpa": 62.401, "mean_coordination": 5.029, "mean_bond_length_angstrom": 1.991, "formation_energy_ev_per_atom": -3.322, "static_dielectric_constant": 10.374, "refractive_index": 1.691, "tauc_gap_ev": 6.435, "bulk_modulus_gpa": 67.365, "shear_modulus_gpa": 23.187, "electronic_dielectric_constant": 2.811, "hse06_gap_between_levels_at_gamma_ev": 5.832, "failures": [], "structure_from_the_learned_potential": {"cubic_cell_side_angstrom": 11.056, "positions_angstrom": {"O": [[6.574, 10.926, 7.625], [9.484, 5.385, 3.252], [2.75, 5.739, 3.747], [10.825, 0.374, 0.983], [5.536, 5.464, 3.751], [9.524, 8.408, 0.579], [5.33, 10.303, 2.438], [7.464, 6.523, 9.141], [0.197, 6.51, 5.188], [2.288, 10.353, 6.946], [2.163, 4.61, 6.023], [3.519, 9.624, 4.655], [8.973, 7.926, 4.264], [9.001, 0.754, 8.335], [8.137, 2.352, 5.923], [8.332, 10.133, 5.794], [4.037, 10.171, 0.098], [2.933, 1.204, 9.691], [2.511, 5.418, 0.472], [5.75, 1.067, 0.629], [3.298, 0.835, 1.781], [4.586, 9.097, 7.083], [7.213, 4.7, 2.008], [4.711, 6.178, 10.447], [5.46, 8.603, 9.645], [10.768, 2.531, 8.937], [3.351, 2.936, 7.681], [8.428, 9.152, 8.495], [0.465, 11.053, 8.886], [5.26, 1.734, 8.821], [0.204, 6.504, 0.477], [7.968, 4.389, 7.577], [6.078, 8.277, 3.91], [6.53, 7.996, 1.459], [1.942, 7.008, 9.548], [0.419, 8.614, 7.784], [7.41, 4.749, 5.113], [4.968, 4.149, 6.104], [0.121, 8.063, 2.677], [9.283, 4.679, 9.754], [5.701, 2.779, 3.271], [3.551, 5.652, 7.82], [0.79, 4.8, 9.448], [8.118, 11.023, 1.352], [8.074, 2.307, 0.204], [9.761, 6.406, 7.723], [4.648, 4.428, 1.479], [9.446, 1.675, 2.929], [2.507, 9.57, 9.33], [10.815, 3.483, 0.427], [9.71, 10.26, 3.149], [11.043, 9.321, 5.055], [5.969, 6.637, 6.218], [5.359, 0.716, 5.419], [2.5, 7.77, 6.107], [0.617, 4.216, 3.851], [10.901, 1.179, 6.598], [9.922, 4.326, 5.684], [3.936, 3.658, 10.151], [2.904, 2.996, 4.189], [1.296, 8.918, 0.597], [3.903, 8.07, 2.155], [7.292, 10.851, 10.071]], "Si": [[7.341, 0.92, 0.281], [2.156, 4.382, 4.331], [11.028, 8.049, 0.979], [9.586, 0.341, 1.967], [7.896, 10.666, 8.523], [10.558, 5.238, 4.456], [4.611, 0.089, 1.22], [8.648, 5.571, 8.552], [3.827, 2.408, 9.172], [4.025, 4.909, 0.095], [10.576, 1.149, 8.144], [5.777, 4.214, 2.597], [10.63, 3.778, 9.946], [1.327, 5.906, 10.532], [10.208, 8.84, 3.778], [1.372, 9.837, 8.209], [5.891, 5.321, 5.345], [8.441, 3.931, 6.083], [3.496, 4.347, 6.92], [3.207, 9.228, 6.18], [5.398, 8.63, 2.487]], "Y": [[5.343, 6.892, 8.337], [9.605, 8.401, 6.587], [9.134, 3.539, 1.735], [9.539, 0.689, 5.058], [2.224, 7.75, 3.86], [6.165, 9.76, 5.563], [7.601, 8.376, 10.553], [6.141, 1.994, 6.843], [4.114, 1.4, 3.787], [7.596, 6.659, 3.109], [1.683, 0.037, 0.065], [4.607, 10.529, 8.959], [1.229, 6.467, 7.389], [3.435, 8.042, 10.934]]}}, "structure_relaxed_by_dft": {"cubic_cell_side_angstrom": 11.02, "positions_angstrom": {"O": [[6.55, 10.889, 7.601], [9.463, 5.38, 3.222], [2.755, 5.733, 3.721], [10.762, 0.351, 0.949], [5.513, 5.439, 3.731], [9.449, 8.361, 0.626], [5.307, 10.29, 2.441], [7.436, 6.496, 9.124], [0.201, 6.496, 5.171], [2.286, 10.336, 6.939], [2.159, 4.59, 5.99], [3.485, 9.636, 4.627], [8.925, 7.901, 4.264], [8.97, 0.772, 8.294], [8.105, 2.347, 5.888], [8.329, 10.111, 5.787], [4.037, 10.139, 0.097], [2.91, 1.199, 9.661], [2.499, 5.421, 0.484], [5.722, 1.089, 0.619], [3.264, 0.83, 1.777], [4.576, 9.081, 7.05], [7.19, 4.672, 2.001], [4.712, 6.163, 10.438], [5.44, 8.58, 9.61], [10.744, 2.541, 8.87], [3.364, 2.905, 7.639], [8.405, 9.121, 8.462], [0.447, 11.016, 8.866], [5.26, 1.733, 8.824], [0.172, 6.472, 0.452], [7.944, 4.366, 7.558], [6.051, 8.242, 3.901], [6.478, 7.981, 1.441], [1.945, 6.995, 9.51], [0.422, 8.582, 7.762], [7.405, 4.773, 5.095], [4.97, 4.149, 6.087], [0.105, 8.006, 2.672], [9.256, 4.659, 9.749], [5.69, 2.736, 3.284], [3.539, 5.618, 7.807], [0.797, 4.786, 9.402], [8.055, 10.982, 1.371], [8.074, 2.298, 0.198], [9.735, 6.373, 7.707], [4.624, 4.37, 1.482], [9.418, 1.677, 2.905], [2.495, 9.542, 9.321], [10.826, 3.444, 0.421], [9.686, 10.221, 3.134], [0.018, 9.272, 5.03], [5.952, 6.643, 6.205], [5.345, 0.698, 5.428], [2.504, 7.749, 6.087], [0.625, 4.203, 3.812], [10.889, 1.164, 6.556], [9.904, 4.305, 5.655], [3.895, 3.662, 10.109], [2.92, 2.985, 4.162], [1.272, 8.879, 0.605], [3.863, 8.069, 2.157], [7.279, 10.823, 10.039]], "Si": [[7.312, 0.924, 0.279], [2.165, 4.368, 4.295], [10.97, 8.009, 0.983], [9.537, 0.332, 1.952], [7.876, 10.639, 8.49], [10.535, 5.224, 4.43], [4.591, 0.107, 1.214], [8.62, 5.544, 8.541], [3.815, 2.399, 9.148], [4.01, 4.893, 0.111], [10.55, 1.15, 8.101], [5.757, 4.171, 2.6], [10.612, 3.757, 9.909], [1.322, 5.891, 10.491], [10.169, 8.801, 3.769], [1.366, 9.808, 8.195], [5.877, 5.329, 5.322], [8.419, 3.925, 6.056], [3.491, 4.324, 6.888], [3.198, 9.215, 6.155], [5.364, 8.616, 2.487]], "Y": [[5.316, 6.865, 8.319], [9.583, 8.365, 6.573], [9.13, 3.543, 1.72], [9.512, 0.706, 5.029], [2.202, 7.738, 3.845], [6.175, 9.72, 5.549], [7.554, 8.352, 10.515], [6.125, 1.991, 6.84], [4.081, 1.339, 3.806], [7.579, 6.648, 3.065], [1.675, 0.04, 0.084], [4.584, 10.496, 8.921], [1.226, 6.435, 7.365], [3.421, 8.017, 10.916]]}}, "run_times": ["melt and quench on the learned potential PET-MAD-S 1.6 (with VASP's single points, to correct its pressure), 6 runs (98 atoms): 3,330 to 7,693 s each on 4 vCPUs (AMD EPYC, Intel Xeon).", "r²SCAN+rVV10 relaxation in VASP, 6 runs (98 atoms): 235 to 2,274 s each on 16 vCPUs (AMD EPYC, Intel Xeon).", "r²SCAN response to a field in VASP, 4 runs (98 atoms): 1,045 to 2,505 s each on 16 vCPUs (AMD EPYC).", "r²SCAN+rVV10 force constants in VASP, 4 runs (98 atoms): 456 to 819 s each on 16 vCPUs (AMD EPYC, Intel Xeon).", "r²SCAN+rVV10 elastic constants in VASP, 5 runs (98 atoms): 808 to 1,265 s each on 16 vCPUs (AMD EPYC, Intel Xeon).", "HSE06 levels in VASP, 4 runs (98 atoms): 163 to 235 s each on 16 vCPUs (AMD EPYC, Intel Xeon).", "r²SCAN optical spectrum in VASP, 4 runs (98 atoms): 600 to 787 s each on 16 vCPUs (AMD EPYC).", "r²SCAN+rVV10 elastic constants in VASP, with no result: 1,399 s on 16 vCPUs (AMD EPYC)."]}